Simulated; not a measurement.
{"formula": "FrLaMnSe3", "space_group": "Cmcm", "property": "refractive index and optical absorption", "method": {"name": "r²SCAN+rVV10 by independent particles, moved to HSE06's gap, without excitons, local fields, phonons or spin–orbit coupling", "program": "dft", "known_error": "We have no test on magnets, and in our tests on 54 other crystals with direct gaps over 1.2 eV, it missed the refractive index measured below the gap by 3% on average."}, "notes": ["In a magnet one shift for all transitions is crude, and those within an ion's own shell, which colour many such crystals, are missing. r²SCAN+rVV10 misplaces the f levels of La, so the transitions from or to them are unreliable.", "The onsets share the error of HSE06's gap. In our tests on eight chalcogenides of divalent manganese, HSE06 missed the measured gap by 0.3 eV on average, and was about 1 eV too narrow in the one oxide.", "The remaining notes are on the crystal's structure and ground state.", "Nearly all the compounds of Fr from which the hull is built are copies of like elements' compounds, so a missing competing phase is likelier than usual.", "Without a U, the gap in r²SCAN+rVV10 of a compound with moments on an open d shell can be several times too narrow.", "r²SCAN+rVV10 can choose the wrong magnetic order, or give one to a crystal that really has none."], "structure": {"cell": {"a": 4.37, "b": 15.916, "c": 11.599}, "sites": [["Fr", "4c", 0, 0.2615, 0.25], ["La", "4a", 0, 0, 0], ["Mn", "4c", 0, 0.5406, 0.25], ["Se", "4c", 0, 0.9507, 0.25], ["Se", "8f", 0, 0.379, 0.5654]], "relaxed_in": "r²SCAN+rVV10", "starting_structure": "a guess, made by putting other elements into another crystal's structure, with its cell estimated from like compounds, by learned potentials and a fit to DFT's volumes"}, "values": {"refractive_index_at_long_wavelengths": 2.22, "electronic_permittivity": 4.95, "refractive_index_at_589_nm": 2.35, "refractive_index_at_589_nm_by_polarisation": {"along a": 2.4, "along b": 2.22, "along c": 2.43}, "birefringence_at_long_wavelengths": 0.149, "birefringence_at_589_nm": 0.205, "abbe_number": 12, "onset_of_direct_absorption_at_1_per_μm_eV": 3.13, "onset_above_band_gap_eV": 0.23, "onset_of_direct_absorption_at_10_per_μm_eV": 3.5, "direct_absorption_at_589_nm_per_μm": 0, "efficiency_of_an_ideal_solar_cell_0.5_μm_thick_by_direct_absorption_percent": 3.2}, "ground_state": {"method": "r²SCAN+rVV10", "program": "dft", "energy_above_hull_meV_per_atom": 18, "magnetic_order": "antiferromagnetic"}, "notes_on_the_results": {"notes": ["Every transition is moved up by 0.84 eV, which makes the least direct gap 2.91 eV, as in HSE06. That is also its band gap, to within 0.02 eV.", "The transition across r²SCAN+rVV10's least direct gap is forbidden or nearly so: its Kane energy 2|p|²/m is under 0.01 eV. The first transition at that point whose mean Kane energy is 1 eV or more lies 1.62 eV higher.", "Some polarisation reaches 1 per μm at 3.11 eV, and at 3.31 eV all of them do, a spread of 0.20 eV. By axis, it is first reached at 3.12 eV along a, 3.30 eV along b and 3.11 eV along c.", "Up to 10 eV, the mean ε₂, smoothed by 0.1 eV, has peaks of 3.5 at 3.7 eV, 5.8 at 4.9 eV, 5.2 at 5.7 eV and 6.8 at 7.2 eV.", "Sunlight (AM1.5G) offers 2.4 mA/cm² above the band gap of 2.90 eV, of which a film 500 nm thick on a mirror, with no reflection at its front, absorbs 1.3. With only the radiative loss of a perfect absorber with that gap, a film's efficiency would be 3.2%."]}, "run_times": {"this_property": ["HSE06 single point with band energies (24 atoms, 6 k-points, bands at 3 k-points, spin-polarised): 73 s on 32 vCPUs (Intel Xeon).", "r²SCAN+rVV10 single point with independent-particle optics, 2 runs (24 atoms, 60 k-points, spin-polarised): 2.6 min (1 k-point for the optics, 116 empty bands) and 2.1 h (206 empty bands, k·p interpolation between the k-points) on 16 vCPUs (Intel Xeon).", "Together these used 35 vCPU-hours."]}}